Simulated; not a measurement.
{"formula": "Sc5NS4", "space_group": "I4/m", "property": "relaxed structure and formation energy", "method": {"name": "r²SCAN", "program": "dft", "known_error": "On compounds other than oxides and halides in our tests, it missed measured formation enthalpies by 0.06 eV per atom and volumes by 1.6% on average. Its competing phases and elements may have used any of our builds. Put on one zero, their energies agreed within 0.13 meV per atom in nine of ten, but about one magnetic run in fifty ended in another state."}, "notes": ["A learned potential took the relaxation's first steps, and DFT finished it. No distortion of lower symmetry was looked for, except any that an order of spins or orbitals brings, so the crystal may be unstable against one.", "The hull is built from a list of measured and predicted phases of these elements, in the same method. Most of those were relaxed by a learned potential and then loosely by DFT, which in a few left the potential's cell as it was.", "In our tests the cohesive energies of 22 transition metals missed by 0.4 eV per atom on average, and a compound carries its elements' errors in proportion.", "The states at the Fermi level are averaged over about 0.1 eV.", "A label such as Sc1 counts that element's sites, in the structure's order.", "The formation energy is relative to hcp Sc (ferromagnetic in r²SCAN, unlike the real metal; the moments lower that metal by about 40 meV per Sc atom), N₂ molecules and orthorhombic S₈.", "Our list of phases has no other structure of this formula, so none was compared."], "values": {"formation_energy_eV_per_atom": -2.055, "energy_above_hull_meV_per_atom": 80, "cohesive_energy_eV_per_atom": 5.73, "band_gap_eV": 0.0, "states_at_fermi_level_per_eV_per_atom": 0.49, "unenhanced_sommerfeld_coefficient_mJ_per_K2_per_mol_of_atoms": 1.14, "density_g_per_cm3": 3.69, "volume_Å3_per_atom": 16.52, "magnetic_order": "none", "dimensions_of_bonding": 3, "is_polar": false, "nearest_neighbours_Å": {"Sc–N": 2.23, "Sc–S": 2.55}, "neighbours": {"Sc1": "2 N at 2.55 Å, 4 S at 2.55 Å and 8 Sc at 3.39 Å [ScN₂S₄ octahedron]", "Sc2": "1 N at 2.23 Å, 5 S at 2.57 to 2.81 Å and 6 Sc (2 at 3.15, 2 at 3.39 and 2 at 3.63 Å) [ScNS₅ octahedron, angles 81 to 98°]", "N": "6 Sc (4 at 2.23 and 2 at 2.55 Å)", "S": "6 Sc at 2.55 to 2.81 Å"}, "lowest_mixture_of_other_formulas": [{"formula": "ScS", "space_group": "P6_3/mmc", "share_of_atoms": 0.8, "formation_energy_eV_per_atom": -2.123, "structure_is_by_analogy": true}, {"formula": "ScN", "space_group": "Fm-3m", "share_of_atoms": 0.2, "formation_energy_eV_per_atom": -2.18, "structure_is_from": "the Materials Project"}], "energy_above_that_mixture_meV_per_atom": 80}, "structure": {"cell": {"a": 8.046, "c": 5.105}, "sites": [["Sc", "2a", 0, 0, 0], ["Sc", "8h", 0.238, 0.4103, 0], ["N", "2b", 0, 0, 0.5], ["S", "8h", 0.094, 0.6967, 0]], "relaxed_in": "r²SCAN", "before_relaxation": {"source": "a calculated one from the Alexandria database", "space_group": "I4/m", "cell": {"a": 8.07, "c": 5.118}, "sites": [["Sc", "2a", 0, 0, 0], ["Sc", "8h", 0.2385, 0.4096, 0], ["N", "2b", 0, 0, 0.5], ["S", "8h", 0.0935, 0.6958, 0]]}}, "notes_on_the_results": {"notes": ["Through its 2 N and 4 S, Sc1 shares edges with 12 Sc, and corners with 6 Sc (Sc–N/S–Sc 171 to 180°). Through its 1 N and 5 S, Sc2 shares edges with 12 Sc, and corners with 6 Sc (Sc–N/S–Sc 165 to 180°).", "No lower state came from starting with parallel or opposed spins."]}, "run_times": {"relaxation_and_ground_state": ["The learned potential PET-MAD, first guess at the structure, which DFT may not use (10 atoms): 11 s on 4 vCPUs (AMD EPYC).", "r²SCAN single point, 8 runs (10 atoms): from 8 s (180 k-points, light settings) to 18 s (648 k-points) on 4 vCPUs, summing to 95 s.", "r²SCAN single point, 6 runs (spin-polarised, light settings): from 7 s (20 atoms, 90 k-points) to 18 s (20 atoms, 128 k-points) on 16 vCPUs (AMD EPYC), summing to 62 s.", "r²SCAN relaxation, 2 runs (10 atoms, 5 steps): 9 s (256 k-points) and 15 s (648 k-points) on 16 vCPUs (AMD EPYC).", "r²SCAN single point with band energies (10 atoms, 256 k-points, bands at 194 k-points): 9 s on 16 vCPUs (AMD EPYC).", "Together these used 32 vCPU-minutes."]}}